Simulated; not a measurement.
{"material": "amorphous Ge₄₇S₂₉Te₂₄", "nominal_atomic_percent": {"Ge": 47.0, "S": 29.0, "Te": 24.0}, "how_its_cells_were_made": "A learned potential (a NEP) cooled 6 melts of about 100 atoms (starting temperature 1200 K) at 0.7 to 2.1 K/ps, under 0.3 GPa, and another, PET-MAD, annealed them. VASP, in r²SCAN+rVV10 without spin, then relaxed each glass's atoms and volume at 0 K. The melts were cooled under a load, which was chosen to bring six trial glasses near their measured densities. So fast a quench leaves more disorder than a real glass has, and the composition may really crystallise or unmix.", "cell": "Number 6 of 6. One cell's values scatter about the glass's.", "atoms_in_the_cell": {"Ge": 47, "S": 29, "Te": 24}, "structure": {"method": "A learned potential's quench, last relaxed in r²SCAN+rVV10 by our DFT code.", "cubic_cell_side_angstrom": 14.013, "positions_angstrom": {"Ge": [[5.21, 2.41, 5.53], [4.3, 6.91, 5.42], [2.51, 1.02, 1.87], [2.42, 13.23, 12.64], [7.07, 0.27, 13.94], [9.44, 1.59, 3.55], [6.73, 7.04, 1.54], [13.72, 8.43, 13.22], [6.23, 10.41, 0.09], [9.45, 6.99, 8.83], [6.31, 7.46, 12.08], [0.48, 7.86, 7.13], [12.97, 12.76, 2.24], [6.87, 11.46, 11.78], [5.46, 11.83, 3.12], [10.25, 10.86, 5.34], [6.55, 13.05, 6.56], [2.36, 11.1, 4.77], [10.97, 3.16, 8.01], [1.97, 11.77, 2.23], [7.03, 0.75, 3.81], [8.59, 5.29, 5.11], [12.78, 2.56, 1.21], [10.58, 7.2, 2.06], [0.03, 10.58, 11.72], [10.65, 1.34, 1.36], [13.82, 1.99, 13.03], [12.29, 4.09, 4.91], [12.69, 0.13, 11.58], [12.8, 5.01, 1.39], [3.39, 7.83, 1.95], [12.64, 10.73, 6.24], [4.03, 5.16, 0.98], [3.28, 8.4, 9.73], [9.26, 9.74, 13.58], [5.52, 9.68, 9.12], [1.96, 13.61, 10.21], [12.06, 9.73, 8.42], [6.84, 0.64, 10.54], [8.35, 2.5, 9.73], [5.42, 13.49, 8.85], [7.47, 3.44, 1.86], [10.62, 0.35, 5.35], [1.36, 5.35, 12.87], [6.09, 4.82, 8.69], [2.95, 5.41, 6.96], [1.56, 4.37, 3.68]], "S": [[0.16, 12.58, 12.88], [6.33, 4.89, 0.35], [8.34, 13.06, 11.17], [3.4, 0.49, 8.73], [4.82, 8.95, 13.05], [0.06, 0.65, 9.76], [0.7, 5.65, 7.0], [13.38, 8.73, 5.41], [12.33, 6.32, 3.2], [0.84, 5.83, 0.99], [13.95, 3.96, 11.87], [5.01, 11.7, 10.3], [1.24, 7.3, 11.84], [13.44, 8.1, 9.09], [8.13, 7.61, 13.71], [6.05, 1.56, 1.76], [2.5, 6.64, 3.91], [5.66, 1.28, 12.31], [11.39, 13.38, 0.61], [5.77, 2.81, 7.78], [7.43, 4.45, 10.44], [10.08, 8.94, 7.67], [8.84, 2.63, 7.5], [3.2, 3.29, 2.31], [3.45, 4.64, 12.85], [8.62, 6.85, 3.13], [2.0, 1.38, 13.54], [10.17, 3.72, 3.89], [11.26, 12.69, 3.97]], "Te": [[11.03, 8.35, 11.89], [9.01, 2.24, 13.56], [2.54, 3.03, 5.93], [10.82, 5.79, 13.87], [7.98, 12.34, 3.07], [6.42, 10.4, 6.74], [7.09, 6.87, 7.39], [7.78, 9.25, 10.49], [6.04, 4.63, 4.19], [0.56, 12.49, 6.19], [5.11, 9.29, 3.64], [3.69, 5.46, 9.51], [10.81, 2.84, 10.59], [11.32, 5.56, 7.11], [1.19, 9.44, 1.47], [2.89, 8.85, 7.05], [4.04, 13.21, 4.89], [10.73, 9.73, 1.85], [1.5, 11.02, 9.62], [0.0, 1.25, 3.08], [11.51, 10.96, 10.73], [4.41, 12.35, 0.78], [9.62, 12.85, 7.2], [12.59, 1.68, 6.54]]}}, "density": {"method": "The volume that VASP's r²SCAN+rVV10 gave after the learned potential's quench.", "known_error": "It was about 4% under the measured density in 32 chalcogenide glasses and films.", "g_per_cm3": 4.47}, "thermal_conductivity": {"method": "Calculated by the harmonic theory of Allen and Feldman, in r²SCAN+rVV10 without spin, by our plane-wave PAW DFT code. That relaxed the cell's atoms again at its volume, to 0.003 eV/Å, and found its force constants by perturbation theory, at 300 eV and Γ. They were interpolated to 4×4×4 wavevectors. The long-ranged forces of the Born charges are left out in this cell, and the levels there are smeared by 0.05 eV. A mode's diffusivity sums its couplings to the others by the heat flux, and we gave that sum's delta function a Gaussian's standard deviation of 0.44 meV, which is four spacings of the lower half of the modes. The modes have Bose–Einstein statistics, and the structure is frozen at every temperature. Anharmonicity, the long free paths of sound waves, any electrons' heat and a film's interfaces are left out.", "known_error": "It usually reads low, and it failed its check on changes. For about 35 chalcogenide glasses and films at room temperature, it gave a median of about 0.75 of the measured value, and 0.6 to 1.15 for eight in ten. Most bulk selenides read about 0.7, as did Ge₂Sb₂Te₅, the best-measured film, while one laboratory's films and two Te-rich glasses mostly read high. It followed the changes among bulk Ge–Ga–Se glasses, but among like tellurides it did worse than assuming none. Other temperatures are unchecked, and many such glasses soften or crystallise below 600 K.", "at_300_k_w_per_m_k": 0.182, "along_x_y_and_z_at_300_k_w_per_m_k": [0.187, 0.189, 0.171], "by_temperature_w_per_m_k": {"100 K": 0.163, "150 K": 0.174, "200 K": 0.179, "250 K": 0.181, "300 K": 0.182, "400 K": 0.184, "500 K": 0.184, "600 K": 0.185}, "notes_on_the_results": {"cautions": ["Its response to a field was very uneven, or off by over 10% by the program's estimate, so it was run again without the field."]}}, "notes_on_the_results": {"remarks": ["1 of the 6 melts showed Bragg peaks at first, and ended amorphous only when cooled again, faster."]}, "run_times": ["r²SCAN+rVV10 relaxation, perturbation theory with a field and Allen–Feldman sums in our DFT code (100 atoms): 796 s on 16 vCPUs (AMD EPYC).", "r²SCAN+rVV10 relaxation, perturbation theory and Allen–Feldman sums in our DFT code (100 atoms): 570 s on 16 vCPUs (AMD EPYC)."]}